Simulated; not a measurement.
{"formula": "BeAlSiO4(OH)", "space_group": "P2_1/c", "property": "relaxed structure and ground state", "method": {"name": "MS2", "program": "VASP 6.6.1", "in_general": "The crystal is relaxed with density functional theory in VASP, a plane-wave PAW code, using MS2, a meta-GGA functional, with spin. DFT starts from a learned potential's guess (PET-MAD or PET-OMat) where that lies near the starting structure, and from the starting structure too where the guess goes far. A few collinear magnetic orders are tried wherever a moment survives, and the relaxation keeps the starting symmetry unless such an order lowers it. All this is at 0 K, for perfectly ordered crystals, without zero-point energy, spin–orbit coupling, a Hubbard U or long-range dispersion forces. VASP gives the energies, forces and stresses, and our own optimiser moves the atoms and the cell, with the stress corrected for the finite cutoff. In our tests, runs on one structure settled in states up to 0.17 eV per atom apart, and volumes were up to 8% too small."}, "values": {"volume_Å3_per_atom": 8.65, "density_g_per_cm3": 3.1, "formation_energy_eV_per_atom": -2.636, "band_gap_eV": 6.06, "least_direct_gap_eV": 6.19, "magnetic_order": "none"}, "structure": {"cell": {"a": 4.628, "b": 14.316, "c": 4.775, "beta": 100.24}, "sites": [["Be", "4e", 0.0429, 0.199, 0.3271], ["Al", "4e", 0.4577, 0.5551, 0.2485], ["H", "4e", 0.5119, 0.2042, 0.4781], ["Si", "4e", 0.0365, 0.6001, 0.6765], ["O", "4e", 0.027, 0.7002, 0.8431], ["O", "4e", 0.1519, 0.6231, 0.378], ["O", "4e", 0.2635, 0.5321, 0.8817], ["O", "4e", 0.2895, 0.0531, 0.8992], ["O", "4e", 0.3783, 0.1681, 0.3409]], "relaxed_in": "MS2", "starting_structure": "a measured one from the Crystallography Open Database", "before_relaxation": {"space_group": "P2_1/c", "cell": {"a": 4.634, "b": 14.322, "c": 4.78, "beta": 100.31}, "sites": [["Be", "4e", 0.0429, 0.1994, 0.3259], ["Al", "4e", 0.4571, 0.5553, 0.2488], ["H", "4e", 0.489, 0.198, 0.437], ["Si", "4e", 0.0364, 0.6003, 0.6775], ["O", "4e", 0.0248, 0.6998, 0.8431], ["O", "4e", 0.1521, 0.623, 0.38], ["O", "4e", 0.263, 0.5324, 0.8818], ["O", "4e", 0.2887, 0.0531, 0.8994], ["O", "4e", 0.3794, 0.168, 0.3404]]}}, "measured": ["Measured at an unlisted temperature: a = 4.634 Å, b = 14.322 Å, c = 4.780 Å and β = 100.31° (Hazen et al., American Mineralogist 71, 977, 1986; COD 9001014). The relaxed volume is 0.2% smaller. In the measured cell, the relaxed fractional coordinates put every atom but H within 0.02 Å of its measured place, and every H within 0.23 Å. A measured place of H is often rough, above all where it was found with X-rays, which hardly see H and put it too near the atom that it is bonded to."], "notes_on_the_results": {"notes": ["Relaxed BeAlSiO₄(OH): space group P2_1/c, 36 atoms in the primitive cell, 8.65 Å³ per atom, 3.10 g/cm³", "Neighbours: Be has 4 O (1 at 1.60, 1 at 1.62 and 2 at 1.66 Å) [BeO₄ tetrahedron, angles 104 to 114°]. Al has 6 O at 1.85 to 1.97 Å [AlO₆ octahedron, angles 80 to 99°]. H has 1 O at 0.97 Å, and faces 1 O at 2.15 Å (O–H···O 136°). Si has 4 O (2 at 1.63 and 2 at 1.64 Å) [SiO₄ tetrahedron]. O1 has 1 Si at 1.64 Å and 2 Be at 1.66 Å. O2 has 1 Be at 1.62 Å, 1 Si at 1.64 Å and 1 Al at 1.91 Å. O3 and O4 have 1 Si at 1.63 Å and 2 Al at 1.85 to 1.97 Å. O5 has 1 H at 0.97 Å, 1 Be at 1.60 Å and 1 Al at 1.87 Å. The shortest Be–Si distance is 2.76 Å, Be–Be 2.80 Å, Al–Al 2.84 Å, Be–Al 3.07 Å, Al–Si 3.13 Å and Si–Si 3.31 Å.", "DFT ends in this structure both from the starting structure and from a learned potential's guess.", "Formation energy: −2.636 eV per atom, from hcp Be (space group P6_3/mmc), fcc Al (space group Fm-3m), H₂ molecules, Si (space group Fd-3m) and O₂ molecules.", "Magnetism: no moments survive from a start with parallel spins.", "Band gap (MS2): 6.06 eV, indirect, from the zone-boundary point k = (0, 0, 0.5) to Γ. The least direct gap is 6.19 eV, at Γ. Here k is in the reciprocal axes of the conventional cell."]}, "run_times": {"this_calculation": ["The learned potential PET-MAD, first guess at the structure, which DFT may not use (36 atoms): 20 s on 4 vCPUs (AMD EPYC).", "VASP, MS2 single point, 2 runs (36 atoms, 16 k-points, spin-polarised, light settings): 11 min each on 4 vCPUs (AMD EPYC).", "VASP, MS2 single point (36 atoms, 80 k-points): 4.9 min on 16 vCPUs (AMD EPYC).", "The learned potential PET-OMat, finite-difference Hessian to precondition DFT's relaxation, 2 runs (36 atoms): 15 s each on 4 vCPUs (AMD EPYC).", "VASP, MS2 relaxation, 2 runs (36 atoms): 8.0 min (16 k-points, 6 steps) and 12 min (12 k-points, 12 steps) on 16 vCPUs (AMD EPYC).", "VASP, MS2 single point with band energies (36 atoms, 30 k-points, bands at 102 k-points): 15 min on 16 vCPUs (AMD EPYC).", "Together these used 12 vCPU-hours."]}}